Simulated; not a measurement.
{"formula": "AuAlTe2", "space_group": "Ibam", "property": "point defect", "of": {"defect": "F on Te's site"}, "method": {"name": "HSE06 supercell at one k-point, with the atoms held where r²SCAN+rVV10 left them after a search in PBEsol, and corrected for its size", "program": "VASP 6.6.1, with our DFT code for the band gap and the permittivities, and pydefect 0.10.1 for the correction"}, "notes": ["Charges from +1 to −1 were calculated, in a supercell of 48 atoms whose images lie 11.9 Å apart. There, at one mean-value k-point, away from Γ, VASP relaxed eleven defect structures with PBEsol, and then, with r²SCAN+rVV10, the best at each charge that the defect held. A relaxation stops, often at its first step in the second functional, once it is predicted to gain under 4 meV more in the first or 8 meV in the second, and that gain is counted. One that runs out of steps may have up to 50 meV left. The size correction (after Kumagai and Oba) uses a static permittivity of 7.5 to 11.1 by axis.", "Only the nearest neighbours are listed, so longer bonds may be left out.", "The remaining notes are on the crystal's structure and ground state.", "Without spin–orbit coupling, a narrow gap in r²SCAN+rVV10 of a compound of Sb, Te, Hg or Tl can be too wide as well as too narrow."], "caution": "The crystal's structure or ground state is in some doubt; see the notes after the results.", "values": {"host_band_gap_eV": 1.4, "stable_charges": [1, -1], "transition_levels": [{"charges": "+1/-1", "above_valence_band_eV": 1.02, "below_conduction_band_eV": 0.38}]}, "structure": {"cell": {"a": 7.119, "b": 9.928, "c": 6.623}, "sites": [["Au", "4c", 0, 0, 0], ["Al", "4b", 0.5, 0, 0.25], ["Te", "8j", 0.2004, 0.3496, 0]], "relaxed_in": "r²SCAN+rVV10", "starting_structure": "a calculated one from the Open Quantum Materials Database"}, "ground_state": {"method": "r²SCAN+rVV10", "program": "our DFT code", "energy_above_hull_meV_per_atom": 7, "magnetic_order": "none"}, "notes_on_the_results": {"notes": ["VASP then ran HSE06 on three of the defect's structures and on the perfect cell, with the atoms held. Those are the states that were stable in r²SCAN or might become so, and the hybrid hasn't tested any other charge. The valence-band top is the perfect cell's highest level, moved by r²SCAN's step from its k-point to the true top, and the gap of 1.4 eV is HSE06's by our DFT code. These values leave out spin–orbit coupling, which narrows the ground state's gap by 0.08 eV.", "As the Fermi level rises through the gap, the defect's charge goes from +1 to −1. (+1/−1) lies 1.02 eV above the valence-band top and 0.38 eV below the conduction-band bottom. It takes more than one electron at once (negative U), and there the charge 0 lies 0.35 eV higher by a hydrogen-like estimate.", "Counting from the valence-band top, the study from r²SCAN+rVV10's energies, in the same gap, has (+1/−1) at 0.80 eV.", "At a charge of +1, it has 2 Al at 1.85 Å, where Te had 1 Au at 2.60 Å and 2 Al at 2.65 Å (of which 1 Au is now 4.19 Å away), and lies 1.2 Å off the site, and one Au atom has moved 1.6 Å off its site. At a charge of −1, it has 2 Al at 1.89 Å, where Te had 1 Au at 2.60 Å and 2 Al at 2.65 Å (of which 1 Au is now 2.97 Å away), and lies 1.6 Å off the site, and one Au atom has moved 1.1 Å towards the defect's site.", "The remaining notes are on the crystal's structure and ground state.", "Learned potentials relaxed some other structures of this formula and put them higher, and DFT didn't calculate them, so one may still be lower."], "on_the_method": {"known_error": "Twenty donors' levels were 0.13 eV from measured ones on average, but the eight deeper than 0.1 eV were 0.3 off and the worst 1.2."}}, "run_times": {"this_property": ["Our DFT code, r²SCAN single point, 2 runs (8 atoms): 8 s (48 k-points) and 13 s (192 k-points) on 4 vCPUs (AMD EPYC).", "Our DFT code, r²SCAN single point with band energies, 2 runs (8 atoms, 48 k-points): 8 s (bands at 4 k-points) and 14 s (bands at 70 k-points) on 4 vCPUs (AMD EPYC).", "Our DFT code, HSE06 single point (8 atoms, 4×4×4 k-mesh): 38 s on 16 vCPUs (AMD EPYC).", "Our DFT code, r²SCAN single point with band energies (8 atoms, 75 k-points, bands at 4 k-points): 8 s on 4 vCPUs (AMD EPYC).", "Our DFT code, r²SCAN DFPT Γ-point phonons, permittivity and Born charges with their ground state (8 atoms, 5×5×5 k-mesh, 7×7×7 k-mesh for the density and further k-points of its own for the field's response): 79 s on 16 vCPUs (AMD EPYC).", "pydefect, finite-size charge corrections, 12 runs: 2 to 5 s each on 4 vCPUs, summing to 32 s.", "Its runs, timed or not, include those on the perfect crystal, and the semilocal search for the defect's structures."]}}